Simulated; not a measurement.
{"formula": "Ra2Cu3O4Br2", "space_group": "I4/mmm", "property": "orbital make-up of the electronic states", "method": {"name": "r²SCAN+U (U = 3 eV on Cu), with Löwdin's projections of the states", "program": "our DFT code", "known_error": "In our tests on eleven compounds of Cr to Ni, VASP's U, which acts on other orbitals than our DFT code's, gave the d states 1 to 9 points more of the valence edge, in one made the lowest empty state another band's, and moved the d states' centre up by up to 0.4 eV and the anion's p down by up to 0.6 in the five where those were compared, while another choice of orbitals often changes a share by 10 to 60% of itself."}, "notes": ["Our DFT code projects the states on free atoms' orbitals, made orthogonal by Löwdin's method, and our own script averages over energy, so counts and shares are approximate.", "A shell's centre is the mean energy of the middle 80% of its filled states, over all its element's atoms, and its marks are the means around their 10% and 90% points. Its count includes its share of the bonds, so a formally empty shell has one too.", "What a shell has below the lowest energy that is counted, as in the 2s bands of N, O and F, is left out, so its count can be short.", "Energies are from the valence-band top, and states are counted down to −12 eV. A shell may have gaps between its marks, so its centre is a mean and needn't be a level. Weight in a distant band can pull a mark far out, and the centre too.", "The U lowers the filled states of the shell that it acts on and raises the empty ones, so these figures depend on its size.", "The shares of the highest filled and the lowest empty state are means over any states that are degenerate with them. Those within 0.3 eV can differ, since a flatter band nearby can outweigh that state.", "The rest of the states lies in shells that aren't named, such as most elements' outer s, or in no orbital, as between the atoms. Most metals' empty p shells aren't projected on, so their neighbours' counts and shares take in part of that weight.", "The empty d shell of Ra is projected on for the shares, and not for the counts.", "The d shell of Ra is wide enough to take in part of the neighbours' states, so its weight in the filled states can be too high.", "These states are calculated without spin–orbit coupling, which would split Br 4p.", "The remaining notes are on the crystal's structure and ground state.", "Nearly all the compounds of Ra from which the hull is built are copies of like elements' compounds, so a missing competing phase is likelier than usual.", "In our tests on ten oxides and oxychlorides of divalent Cu, the gap in r²SCAN with a U missed measured ones by 0.4 eV on average, and was from 1.0 too narrow to 0.4 too wide.", "r²SCAN+U can choose the wrong magnetic order, or give one to a crystal that really has none."], "caution": "The crystal's structure or ground state is in some doubt; see the notes after the results.", "values": {"filled_shells": {"Cu 3d": {"electrons_per_atom": 9.2, "centre_eV": -4.38, "lower_mark_eV": -6.2, "upper_mark_eV": -2.3}, "O 2p": {"electrons_per_atom": 5.3, "centre_eV": -3.31, "lower_mark_eV": -6.3, "upper_mark_eV": -1.4}, "Br 4p": {"electrons_per_atom": 5.8, "centre_eV": -2.71, "lower_mark_eV": -3.4, "upper_mark_eV": -2.1}}, "shares_within_0.3_eV_of_the_valence_band_top_percent": {"O 2p": 75, "Cu 3d": 22, "Ra 6d": 1, "the rest": 3}, "shares_within_0.3_eV_of_the_conduction_band_bottom_percent": {"Cu 3d": 68, "O 2p": 16, "Ra 6d": 1, "the rest": 15}, "shares_of_the_highest_filled_state_percent": {"O 2p": 77, "Cu 3d": 21, "the rest": 2}, "shares_of_the_lowest_empty_state_percent": {"Cu 3d": 70, "O 2p": 11, "Ra 6d": 1, "the rest": 17}, "other_spins_edge_below_the_valence_band_top_eV": 0.97, "other_spins_edge_above_the_conduction_band_bottom_eV": 0.02, "top_and_bottom_have_opposite_spins": false}, "structure": {"cell": {"a": 5.553, "c": 15.761}, "sites": [["Ra", "4e", 0, 0, 0.3708], ["Cu", "2a", 0, 0, 0], ["Cu", "4c", 0, 0.5, 0], ["O", "8h", 0.2464, 0.2464, 0], ["Br", "4d", 0, 0.5, 0.25]], "relaxed_in": "r²SCAN+U (U = 3 eV on Cu)", "starting_structure": "a guess, made by putting other elements into another crystal's structure, with its cell estimated from like compounds, by learned potentials and a fit to DFT's volumes"}, "ground_state": {"method": "r²SCAN+U", "program": "our DFT code", "energy_above_hull_meV_per_atom": 0, "magnetic_order": "ferrimagnetic", "kind_of_order_is_decided_in_this_method": false}, "notes_on_the_results": {"notes": ["The remaining notes are on the crystal's structure and ground state.", "The magnetic order is undecided, since most of the net moment is that of Cu spins, alone or in chains or layers, on which the other spins' couplings largely cancel, and no order was obtained that differs only in that these alternate.", "The electrons with a U may settle in several states, and this is the lowest that a search found in this cell."]}, "run_times": {"this_property": ["Our DFT code, r²SCAN+U single point with density of states, 2 runs (11 atoms, 6×6×6 k-mesh, 11×11×11 k-mesh for the density of states, spin-polarised): 73 to 79 s each on 16 vCPUs (Intel Xeon).", "Of these, the runs added for the analysis of the shells (methods run: r²SCAN+U) used 21 vCPU-minutes.", "Of these, the runs added for the analysis of the band edges (methods run: r²SCAN+U) used 19 vCPU-minutes.", "A calculation may also rest on runs that weren't added for it."]}}